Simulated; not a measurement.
{"fragment": "CH3C(CH)CH2", "formula": "C4H6", "face": "Mo₃Si(110)", "about": "Part of a network of reactions for the thermal atomic layer deposition of Mo3Si on itself. The slab was cut from the crystal at rev-vdW-DF2's lattice (a = 4.891 Å), and is 6.7 Å thick, with its lowest 44% of atoms held and Si outermost. In rev-vdW-DF2 it had the lowest surface energy of 15 endings of 5 low-index faces that aren't polar, each in its smallest cell, at chemical potentials midway between those of the film's equilibria with its two neighbouring solids. In rev-vdW-DF2's tests of this slab with Cl, CO and an adatom, a finer k-mesh than the energies' moved an energy of adsorption by up to 0.008 eV (0.5%), a wider cell (where the site was the same) by 0.005 eV (0.3%), and more held layers by 0.05 eV (3.1%), where the percentages are of those energies' mean size.", "method": "Plane-wave PAW DFT. rev-vdW-DF2 made the structures and vibrations, from starts that learned potentials proposed, and r²SCAN+rVV10, optB88-vdW and RPBE are single points on those structures. optB88-vdW is close kin to rev-vdW-DF2, so their agreement shows little, and RPBE has no dispersion, so it binds large fragments too weakly. A star marks what is adsorbed. Each fragment is alone in its cell on a clean face, where a film that grows is crowded and rough. Energies are electronic, with no zero-point energy unless they say so. The slab is Mo48Si24, with its lowest 32 atoms held, in a cell of 1.35 nm² by 25 Å, with a dipole correction. Its k-mesh is 2×2 shifted for structures and 3×3 shifted for energies, which are extrapolated from a Gaussian smearing of 0.2 eV. Each energy had a search for lower electronic states. rev-vdW-DF2's also tested for a magnet, and the other methods have spin only where it found one. Free molecules and solids were relaxed in rev-vdW-DF2 too, in cells and meshes of their own, and each method has one cutoff for them and the slab. Atoms count as bonded within 1.22 times the sum of their covalent radii plus 0.1 Å, and hollows of different stacking aren't told apart. Wavenumbers are with the slab held still, so by the reduced mass the stretch of a bond to one of its atoms is too low, by up to about half where that atom is much the lighter.", "search": "The learned potential PET-MAD relaxed 112 starts, which were made by docking it at random sites. It then tried 64 changes to the lowest. Another learned potential relaxed 144 more starts. DFT relaxed 5 of the proposed structures.", "known_errors": ["Against 9 binding energies of H, O and small molecules on Ru, Rh and Ir, derived from measurements, the mean absolute error was 0.33 eV (29% of the mean size) in rev-vdW-DF2, 0.49 (43%) in r²SCAN+rVV10, 0.33 (29%) in optB88-vdW and 0.29 (25%) in RPBE. In rev-vdW-DF2, all of them were too strong. RPBE's error is mostly that of NH₃ and two alkanes, which it binds too weakly or not at all. In rev-vdW-DF2, 7 differences between them of over 0.2 eV (0.61 on average) were 25% off, and 100% had the right sign. So rev-vdW-DF2 missed our pass mark (0.2 eV and 25%, with differences under 50% off and 85% right in sign). Trends between faces are barely tested. No measured case had a halogen, a precursor or a large ligand, or was on Mo or a compound.", "A random 75 early fragments were searched again, about three times as hard and from another seed. In rev-vdW-DF2 that found a state over 0.1 eV lower (3% of a mean formation energy) in 6 of them, by at most 0.8 eV. The larger ones among them had had about 50 to 65 starts on PET-MAD, where later ones have 112."], "formation_energy_eV": {"reaction": "4 CH4(g) → CH3C(CH)CH2* + 5 H2(g)", "rev-vdW-DF2": 3.07, "r²SCAN+rVV10": 3.47, "optB88-vdW": 3.11, "RPBE": 4.5, "range": "1.43 eV, 40% of their mean size (0.40 eV without RPBE)", "signs": "agree"}, "in_rev-vdW-DF2": {"bonded": "C to 1 Mo and 1 Si (×2); C to 1 Mo; H to 1 Mo", "bonds_to_the_slab_Å": {"C1–Si(s)": [1.88], "C1–Mo(s)": [2.35], "C3–Mo(s)": [2.57], "C4–Si(s)": [1.98], "C4–Mo(s)": [2.55], "H6–Mo(s)": [2.07]}, "own_bonds_Å": {"C1–C3": 1.4, "C3–C4": 1.5, "C4–H6": 1.15, "C3–C7": 1.51}, "bader_charge_e": -1.41, "bader_charges_e": {"C1": -0.84, "C3": -0.08, "C4": -0.63, "C7": 0.03}, "work_function_eV": {"clean": 4.7, "with_it": 4.2}, "d_band_centre_of_the_bonded_atoms_when_clean_eV": -0.28, "largest_move_of_a_slab_atom_Å": 0.15, "wavenumbers_cm-1": "95 141 218 229 279 313 361 444 547 632 664 792 804 961 996 1023 1093 1139 1243 1353 1392 1406 1423 1450 2457 2914 2949 2979 3006 3027", "poses_and_their_eV_above_it_on_the_structures_mesh": [["C to 1 Mo and 1 Si (×2); C to 1 Mo; H to 1 Mo", 0.0], ["C to 1 Mo and 1 Si; C to 1 Mo", 0.08], ["C to 2 Mo and 1 Si; C to 1 Mo; C to 1 Si", 0.22], ["C to 2 Mo and 1 Si; C to 1 Mo (×2)", 0.34], ["C to 2 Mo and 1 Si (×2); C to 1 Mo; H to 1 Mo", 0.49]], "structure_Å": "C1 0.00 0.00 1.40; H2 -0.83 -0.57 1.85; C3 0.14 1.32 1.84; C4 1.34 2.15 1.51; H5 1.63 2.83 2.33; H6 2.26 1.47 1.43; C7 -0.75 1.88 2.93; H8 -0.22 1.81 3.89; H9 -1.69 1.32 3.01; H10 -0.98 2.94 2.75; Mo(s) -0.74 1.06 -0.56; Si(s) 0.97 -0.88 0.06; Mo(s) 2.51 1.38 -0.62; Si(s) 0.87 3.34 -0.01"}, "run_times": ["a search for a fragment's poses with the learned potential PET-MAD (82 atoms): 463 s on 16 vCPUs (AMD EPYC).", "relaxations with a learned potential, and not DFT (82 atoms): 15 s on one shared H100.", "rev-vdW-DF2 relaxation of a slab, 6 runs (72 to 82 atoms): 31 to 294 s each on 16 vCPUs (AMD EPYC, Intel Xeon).", "rev-vdW-DF2 single point on a slab, with a search for lower electronic states, 4 runs (72 to 82 atoms): 15 to 336 s each on 16 vCPUs (AMD EPYC).", "r²SCAN+rVV10 single point on a slab, with a search for lower electronic states, 2 runs (72 to 82 atoms): 108 to 533 s each on 16 vCPUs (AMD EPYC).", "optB88-vdW single point on a slab, with a search for lower electronic states, 2 runs (72 to 82 atoms): 43 to 56 s each on 16 vCPUs (AMD EPYC).", "RPBE single point on a slab, with a search for lower electronic states, 2 runs (72 to 82 atoms): 35 to 40 s each on 16 vCPUs (AMD EPYC).", "rev-vdW-DF2 force constants of an adsorbate by finite differences in the DFT code, 2 runs (82 atoms): 752 to 1,097 s each on 16 vCPUs (AMD EPYC)."]}